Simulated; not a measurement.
{"property": "hyperfine couplings of a paramagnetic defect, as ESR and ENDOR would see them", "host": "diamond", "formula": "C", "defect": "B on a site of C next to Mg on a site of C", "symbol": "B_C–Mg_C", "charge": 0, "spin_S": "1/2", "method": "Every coupling is calculated by DFT, and not measured, in the plane-wave PAW program VASP 6.6.1 (a patched build), with the tensors as in Szász, Hornos, Marsman and Gali (Phys. Rev. B 88, 075202). Each is under its method's name: the screened hybrid HSE06; DD-PBE0, an unscreened hybrid with a share of 1/ε∞ = 0.173 of exact exchange (with ε∞ from r²SCAN in our DFT code); the meta-GGA r²SCAN; or the GGA PBEsol. With less exact exchange a trapped carrier tends to spread further. The cell has 216 sites, on r²SCAN's lattice from our DFT code, with the Γ point alone, a cutoff of 405 eV and the PAW files B, C and Mg_pv. The starting structure and the spin came from an earlier search over sites, shapes and spins, in r²SCAN and HSE06 in our DFT code. HSE06 relaxed it at that spin, aiming at forces under 0.05 eV/Å. Each method was then made self-consistent at that one structure and spin, from HSE06's orbitals. The contact term includes VASP's perturbative term for the core's polarisation at B and C, which VASP finds with a GGA's potential in every method. It leaves out the frozen core's polarisation at Mg. The calculation is scalar-relativistic, with no spin–orbit coupling, and so has no g shift and no orbital term. It has no vibrations either. Nuclear spins, moments and abundances are from EasySpin's table, after Stone (IAEA INDC(NDS)-0658 and 0650).", "lab_check": "For nuclei other than transition-metal guests' own, the method passed its check against 73 measured couplings of 45 centres: HSE06's median error in a coupling's size was 7%, with 65 within 30%. DD-PBE0's was 7%, r²SCAN's 10% and PBEsol's 19%. HSE06's median error in 16 measured quadrupole couplings' sizes was 8%, and 58 of 71 centres had the point group of their source's model. Signs weren't checked, and many of the measured values were read from abstracts or from others' tables. Another 8 measured centres have no finished calculation.", "known_error": "In tests in HSE06 on a few centres, the largest coupling of the atom with the most spin changed by up to 7% in a cell twice as large (5 centres, in SiC, AlN, Si₃N₄ and HfO₂), by up to 3% with a higher cutoff and finer grids (9 centres), and by under 1% when relaxed further (10). In the first two of those tests, weaker couplings changed by up to 11% and 6%. All of those were at the Γ point. For five more centres in smaller cells of InGaZnO₄, In₂O₃ and ZnO, three of them at a mean-value point, the higher cutoff and finer grids changed none by over 4%. In narrower gaps the spin reaches further, and the errors are larger: for Se⁺ in Si, in PBEsol, 512 sites on a mesh changed the nearest Si's coupling by about 20%, and a weaker one by over a factor of two. Each PAW file was tested on a few small radicals or free ions, against all-electron X2C in PySCF in the same functional, with the coupling's operator by our own code. Each isotope below has VASP's error in a for the worst test with s-like spin, and for the worst with pure p or d spin, whose a comes from polarisation alone, where there was such a test. Those errors are percentages of the all-electron HSE06 value, and a positive one lies on the side away from zero. With p or d spin, much of r²SCAN's and PBEsol's difference from HSE06 in a is this error in the core's treatment, so b and the atoms' spins compare the functionals more fairly. The field gradients weren't tested in that way. Quadrupole couplings of B, Zn, Ga, Ge and In may be somewhat off. Searching 61 defects again, with three times the random moves, found a lower state at 7 of their 183 stable charges (4%).", "definitions": "Couplings are for H = S·A·I, with the state's whole spin S, and include the sign of the isotope's magnetic moment. The isotropic part a is the contact term. The axial part b is half of the dipolar principal value of largest size, so an axial tensor has a + 2b along its axis and a − b across it. At g = 2, 28.0 MHz splits a line by 1 mT. Vzz is the electric field gradient's principal value of largest size, and η is |Vxx − Vyy|/|Vzz|. In the methods other than HSE06, b and Vzz are from the principal values whose axes lie nearest to HSE06's. An atom's spin is the net spin, in electrons, of all the space that is nearer to it than to any other atom, so a vacancy's is shared among its neighbours. The parts by angular momentum are those within its PAW sphere, which misses much of a diffuse orbital and can take in some of a neighbour's. Places are in Å from the defect's middle. They and the axes are in the Cartesian frame of the primitive cell below. A small v is a vacancy.", "notes": ["A list of an atom's neighbours stops at twelve, so more can lie within its range of lengths."], "structure_in_HSE06": {"in_words": "One Mg lies on a 4-fold site of C, with 11 C at 1.87 to 2.59 Å and 1 B at 1.88 Å. One B lies 0.60 Å from a 4-fold site of C, with 3 C at 1.52 Å and 1 Mg at 1.88 Å. Those two atoms are 1.88 Å apart.", "atoms_as_element_x_y_z_spin": ["Mg 0.54 -0.54 -0.54 0.06", "B -0.54 0.54 0.54 0.00", "C 0.74 1.12 1.12 0.00", "C -1.12 1.13 -0.74 0.00", "C -1.12 -0.74 1.13 0.00", "C 1.70 -1.73 0.34 0.09", "C 1.69 0.34 -1.73 0.09", "C -0.35 -1.75 -1.75 0.47", "C -0.21 2.01 2.01 0.00", "C -2.01 2.01 0.20 0.00", "C -2.01 0.21 2.01 0.00"]}, "spin_on_all_atoms_by_element": {"HSE06": {"B": 0.0, "C": 0.94, "Mg": 0.06}, "DD-PBE0": {"B": 0.0, "C": 0.94, "Mg": 0.06}, "r²SCAN": {"B": 0.0, "C": 0.94, "Mg": 0.06}, "PBEsol": {"B": 0.0, "C": 0.94, "Mg": 0.06}}, "isotopes": {"²⁵Mg": {"I": "5/2", "γ/2π_MHz/T": -2.608, "Q_barn": 0.199, "natural_abundance_percent": 10.0, "tests_on_radicals": {"with s-like spin": {"all_electron_a_in_HSE06_MHz": -177, "VASP's_error_percent": {"HSE06": 0, "r²SCAN": -6, "PBEsol": 0}}, "VASP's_error_in_b_in_HSE06_percent": 1}}, "¹¹B": {"I": "3/2", "γ/2π_MHz/T": 13.663, "Q_barn": 0.04059, "natural_abundance_percent": 80.1, "tests_on_radicals": {"with s-like spin": {"all_electron_a_in_HSE06_MHz": 375, "VASP's_error_percent": {"HSE06": 1, "r²SCAN": 2, "PBEsol": 4}}, "with pure p spin": {"all_electron_a_in_HSE06_MHz": -22.0, "VASP's_error_percent": {"HSE06": 99, "r²SCAN": -81, "PBEsol": 5}}, "VASP's_error_in_b_in_HSE06_percent": 2}}, "¹³C": {"I": "1/2", "γ/2π_MHz/T": 10.708, "natural_abundance_percent": 1.07, "tests_on_radicals": {"with s-like spin": {"all_electron_a_in_HSE06_MHz": 288, "VASP's_error_percent": {"HSE06": 1, "r²SCAN": 9, "PBEsol": 5}}, "with pure p spin": {"all_electron_a_in_HSE06_MHz": 83.2, "VASP's_error_percent": {"HSE06": 5, "r²SCAN": 40, "PBEsol": 19}}, "VASP's_error_in_b_in_HSE06_percent": 3}}}, "about_the_shells": "No symmetry was imposed on the runs. The approximate point group has those of the crystal's operations that keep the nearby atoms within 0.07 Å (0.2 Å in a flexible network, if its bonds match), and the main spins and their couplings within 15%, in HSE06 or on a mesh if one was run. Spins and tensors are averaged over it, since the supercell and its k-point often have less symmetry than the defect. Where they split like nuclei by more than that, the group found is too low. A shell is the nuclei of one element that lie about as far from the defect's middle and whose principal values match within about 5% of the largest, by symmetry or by chance. Its values are their mean, and its place, neighbours and axis are those of one of them. Only the defect's own atoms, those with the most spin and the most strongly coupled are given, and none that lies nearly as close to the defect's image in the next cell. The values are for one frozen structure, whose spin can be gathered on fewer atoms than ESR finds. A real centre that hops or tunnels between like distortions shows their average, and one on another of the host's sites may differ.", "approximate_point_group": "Cs", "shells": [{"nucleus": "²⁵Mg", "count": 1, "role": "the defect's own", "place_Å": "0.54 -0.54 -0.54", "from_the_nearest_atom_with_the_most_spin_Å": 1.92, "neighbours": "11 C at 1.87 to 2.59 Å and 1 B at 1.88 Å", "spin_on_each_atom": {"HSE06": 0.058, "DD-PBE0": 0.059, "r²SCAN": 0.057, "PBEsol": 0.061}, "spin_in_its_sphere_in_HSE06": {"s": -0.007, "p": 0.032, "d": 0.02}, "isotropic_a_MHz": {"HSE06": 17.9, "DD-PBE0": 15.7, "r²SCAN": 12.5, "PBEsol": 6.84}, "axial_b_MHz": {"HSE06": -5.87, "DD-PBE0": -5.73, "r²SCAN": -5.43, "PBEsol": -4.86}, "principal_values_in_HSE06_MHz": [24.4, 23.1, 6.13], "axis_of_b_in_HSE06": "0.77 0.45 0.45", "quadrupole_coupling_eQVzz/h_MHz": {"HSE06": -27.4, "DD-PBE0": -26.8, "r²SCAN": -25.4, "PBEsol": -23.6}, "η_in_HSE06": 0.21}, {"nucleus": "¹¹B", "count": 1, "role": "the defect's own", "place_Å": "-0.54 0.54 0.54", "from_the_nearest_atom_with_the_most_spin_Å": 3.24, "neighbours": "3 C at 1.52 Å and 1 Mg at 1.88 Å", "spin_on_each_atom": {"HSE06": -0.002, "DD-PBE0": -0.002, "r²SCAN": -0.002, "PBEsol": 0.0}, "spin_in_its_sphere_in_HSE06": {"s": -0.001}, "isotropic_a_MHz": {"HSE06": -5.63, "DD-PBE0": -5.32, "r²SCAN": -5.15, "PBEsol": -3.62}, "core's_part_of_a_in_HSE06_MHz": -0.21, "axial_b_MHz": {"HSE06": 0.54, "DD-PBE0": 0.55, "r²SCAN": 0.57, "PBEsol": 0.53}, "principal_values_in_HSE06_MHz": [-6.34, -6.0, -4.56], "axis_of_b_in_HSE06": "0.17 0.70 0.70", "quadrupole_coupling_eQVzz/h_MHz": {"HSE06": 5.04, "DD-PBE0": 4.95, "r²SCAN": 4.9, "PBEsol": 4.58}, "η_in_HSE06": 0.01}, {"nucleus": "¹³C", "count": 1, "role": "the one with the most spin in HSE06", "place_Å": "-0.35 -1.75 -1.75", "neighbours": "3 C at 1.48 to 1.50 Å and 1 Mg at 1.92 Å", "spin_on_each_atom": {"HSE06": 0.472, "DD-PBE0": 0.446, "r²SCAN": 0.435, "PBEsol": 0.356}, "spin_in_its_sphere_in_HSE06": {"s": 0.022, "p": 0.309}, "isotropic_a_MHz": {"HSE06": 85.3, "DD-PBE0": 74.8, "r²SCAN": 98.3, "PBEsol": 47.6}, "core's_part_of_a_in_HSE06_MHz": -67.2, "axial_b_MHz": {"HSE06": 57.2, "DD-PBE0": 54.3, "r²SCAN": 54.6, "PBEsol": 43.1}, "principal_values_in_HSE06_MHz": [200, 28.2, 27.9], "axis_of_b_in_HSE06": "0.60 0.57 0.57"}, {"nucleus": "¹³C", "count": 2, "place_Å": "1.70 -1.73 0.34", "from_the_nearest_atom_with_the_most_spin_Å": 2.92, "neighbours": "3 C at 1.48 to 1.50 Å and 1 Mg at 1.87 Å", "spin_on_each_atom": {"HSE06": 0.087, "DD-PBE0": 0.091, "r²SCAN": 0.09, "PBEsol": 0.105}, "spin_in_its_sphere_in_HSE06": {"s": 0.004, "p": 0.057}, "isotropic_a_MHz": {"HSE06": 20.3, "DD-PBE0": 18.6, "r²SCAN": 20.1, "PBEsol": 16.0}, "core's_part_of_a_in_HSE06_MHz": -12.2, "axial_b_MHz": {"HSE06": 10.9, "DD-PBE0": 11.3, "r²SCAN": 11.6, "PBEsol": 12.5}, "principal_values_in_HSE06_MHz": [42.2, 9.5, 9.27], "axis_of_b_in_HSE06": "0.66 -0.45 0.60"}, {"nucleus": "¹³C", "count": 2, "place_Å": "-2.00 -1.59 -3.39", "from_the_nearest_atom_with_the_most_spin_Å": 2.34, "neighbours": "4 C at 1.53 to 1.55 Å", "spin_on_each_atom": {"HSE06": 0.039, "DD-PBE0": 0.037, "r²SCAN": 0.038, "PBEsol": 0.033}, "spin_in_its_sphere_in_HSE06": {"s": 0.005, "p": 0.025}, "isotropic_a_MHz": {"HSE06": 28.0, "DD-PBE0": 26.4, "r²SCAN": 29.4, "PBEsol": 21.6}, "core's_part_of_a_in_HSE06_MHz": -5.04, "axial_b_MHz": {"HSE06": 5.28, "DD-PBE0": 5.12, "r²SCAN": 5.32, "PBEsol": 4.4}, "principal_values_in_HSE06_MHz": [38.6, 22.8, 22.6], "axis_of_b_in_HSE06": "0.63 0.47 0.62"}, {"nucleus": "¹³C", "count": 1, "place_Å": "-0.20 -3.39 -3.39", "from_the_nearest_atom_with_the_most_spin_Å": 2.33, "neighbours": "4 C at 1.53 to 1.55 Å", "spin_on_each_atom": {"HSE06": 0.037, "DD-PBE0": 0.036, "r²SCAN": 0.037, "PBEsol": 0.032}, "spin_in_its_sphere_in_HSE06": {"s": 0.005, "p": 0.025}, "isotropic_a_MHz": {"HSE06": 28.0, "DD-PBE0": 26.4, "r²SCAN": 29.7, "PBEsol": 21.5}, "core's_part_of_a_in_HSE06_MHz": -4.93, "axial_b_MHz": {"HSE06": 5.07, "DD-PBE0": 4.91, "r²SCAN": 5.12, "PBEsol": 4.22}, "principal_values_in_HSE06_MHz": [38.1, 23.1, 22.7], "axis_of_b_in_HSE06": "0.51 0.61 0.61"}, {"nucleus": "¹³C", "count": 1, "place_Å": "0.69 -2.49 -2.49", "from_the_nearest_atom_with_the_most_spin_Å": 1.48, "neighbours": "4 C at 1.48 to 1.55 Å", "spin_on_each_atom": {"HSE06": -0.001, "DD-PBE0": 0.001, "r²SCAN": -0.002, "PBEsol": 0.006}, "spin_in_its_sphere_in_HSE06": {"s": -0.003, "p": -0.007}, "isotropic_a_MHz": {"HSE06": -17.3, "DD-PBE0": -15.4, "r²SCAN": -15.3, "PBEsol": -10.5}, "core's_part_of_a_in_HSE06_MHz": 1.02, "axial_b_MHz": {"HSE06": 1.43, "DD-PBE0": 1.46, "r²SCAN": 1.5, "PBEsol": 1.45}, "principal_values_in_HSE06_MHz": [-19.6, -17.9, -14.5], "axis_of_b_in_HSE06": "0.24 0.69 0.69"}, {"nucleus": "¹³C", "count": 2, "place_Å": "-1.11 -2.50 -0.70", "from_the_nearest_atom_with_the_most_spin_Å": 1.5, "neighbours": "4 C at 1.50 to 1.56 Å", "spin_on_each_atom": {"HSE06": 0.006, "DD-PBE0": 0.008, "r²SCAN": 0.005, "PBEsol": 0.012}, "spin_in_its_sphere_in_HSE06": {"s": -0.002, "p": -0.002}, "isotropic_a_MHz": {"HSE06": -15.0, "DD-PBE0": -13.3, "r²SCAN": -13.0, "PBEsol": -9.0}, "core's_part_of_a_in_HSE06_MHz": 0.05, "axial_b_MHz": {"HSE06": 2.34, "DD-PBE0": 2.33, "r²SCAN": 2.47, "PBEsol": 2.16}, "principal_values_in_HSE06_MHz": [-18.0, -16.6, -10.3], "axis_of_b_in_HSE06": "0.73 0.68 -0.07"}], "agreement_between_methods": {"about": "Each is against HSE06. The overlap is 1 − Σ|s − s′|/Σ(|s| + |s′|) over all atoms, and is 1 where their spins are the same. The counts and the mean are over the shells above that have a principal value of 5 MHz or more in HSE06, and the mean is of the changes' sizes, in the principal value whose axis lies nearest to that of HSE06's largest.", "DD-PBE0": {"overlap_of_the_atoms'_spins": 0.97, "shells_with_the_same_sign_of_a": "8 of 8", "same_strongest_shell": true, "mean_change_in_the_largest_principal_value_percent": 7}, "r²SCAN": {"overlap_of_the_atoms'_spins": 0.96, "shells_with_the_same_sign_of_a": "8 of 8", "same_strongest_shell": true, "mean_change_in_the_largest_principal_value_percent": 9}, "PBEsol": {"overlap_of_the_atoms'_spins": 0.87, "shells_with_the_same_sign_of_a": "8 of 8", "same_strongest_shell": true, "mean_change_in_the_largest_principal_value_percent": 29}}, "host_crystal": {"space_group": "Fd-3m", "primitive_cell_Å": ["0.0000 1.7799 -1.7799", "-1.7799 -1.7799 0.0000", "0.0000 1.7799 1.7799"], "supercell_matrix": [[-3, 0, 3], [-3, 0, -3], [-3, -6, -3]], "nearest_image_Å": 10.7}, "run_times": ["a rough start in PBEsol or PBEsol+U, an HSE06 relaxation, and the couplings in HSE06 and then in the three other methods, in VASP (216 atoms): 2,020 s on 16 vCPUs (Intel Xeon)."]}